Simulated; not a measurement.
{"material": "amorphous B₅₁H₂₈N₂₁ at 2.017 g/cm³", "nominal_atomic_percent": {"B": 51.0, "H": 28.0, "N": 21.0}, "how_its_cells_were_made": "Learned potentials (NEPs) cooled 6 melts of about 124 atoms (starting temperature 3200 to 3400 K) at 7.1 to 30 K/ps, at the stated density. Of several coolings of each, the amorphous one of lowest energy was annealed by the learned potential PET-MAD. The amorphous ones were 5 from NEP89. VASP, in r²SCAN+rVV10 without spin, then relaxed each glass's atoms at 0 K. Springs hindered gas molecules from forming while it was hot. The density is an input. So fast a quench leaves far more dangling bonds than a real film has, and the composition may really crystallise or unmix.", "remarks": ["Some of these results are doubtful; see the notes after them."], "cells": 5, "density": {"method": "It's an input.", "g_per_cm3": 2.02}, "pressure": {"method": "The static pressure at that density, in r²SCAN+rVV10 by our DFT code.", "known_error": "It was within 1.5 GPa of VASP's in 19 films. It depends on the quench, and isn't a prediction of a deposited film's stress.", "gpa": 4.9}, "thermal_conductivity": {"method": "Calculated by the harmonic theory of Allen and Feldman, in r²SCAN+rVV10 without spin, by our plane-wave PAW DFT code. That relaxed each cell's atoms again at its volume, to 0.003 eV/Å, and found its force constants by perturbation theory, at 500 eV and the k-point (¼, ¼, ¼). They were interpolated to 4×4×4 wavevectors, with the long-ranged forces of the Born charges. Those forces are left out in cell 5, and the levels there are smeared by 0.05 eV. A mode's diffusivity sums its couplings to the others by the heat flux, and we gave that sum's delta function a Gaussian's standard deviation of 2.1 to 2.3 meV, which is four spacings of the lower half of the modes. The modes have Bose–Einstein statistics, and the structure is frozen at every temperature. Anharmonicity, the long free paths of sound waves, any electrons' heat and a film's interfaces are left out.", "known_error": "It failed its check, and can read far too low. For 17 films of silicon nitride, silicon and carbon at room temperature, it gave a median 0.7 of the measured value, and 0.4 to 1.0 for eight in ten. It told them apart no better than one constant does. Hydrogenated silicon came out at a third of the measured value, and a bulk diamond-like carbon at under a tenth. Three carbon films read 0.8 to 1.5 at room temperature, and 0.4 to 0.9 at 100 K.", "numerical_tests": "In tests on ten networks' cells, more k-points moved the value at 300 K by 1% or less, and the Born charges' forces by up to 3%. Twice the atoms raised silicon's by 11%. VASP's force constants, with our own sum, agreed within about 1% in one cell.", "cautions": ["Some of these results are doubtful; see the notes after them."], "at_300_k_w_per_m_k": 1.11, "its_standard_error_over_the_cells": 0.03, "by_cell_at_300_k_w_per_m_k": {"1": 1.16, "2": 1.11, "3": 1.0, "4": 1.18, "5": 1.11}, "thermal_diffusivity_at_300_k_mm2_per_s": 0.516, "by_temperature_w_per_m_k": {"100 K": 0.367, "150 K": 0.59, "200 K": 0.793, "250 K": 0.967, "300 K": 1.11, "400 K": 1.32, "500 K": 1.47, "600 K": 1.56}, "notes_on_the_results": {"cautions": ["In every cell, halving or doubling the Gaussian changes the value at 100 K by 15 to 23%.", "Cell 5: Its response to a field was very uneven, or off by over 10% by the program's estimate, so it was run again without the field."]}}, "minimum_thermal_conductivity": {"method": "Cahill and Pohl's formula, for comparison, with the speeds of sound from Voigt's averages of VASP's r²SCAN+rVV10 elastic constants. For those a learned potential proposed how the ions follow a strain.", "known_error": "For 17 films, the value at 300 K was a median 0.75 of the measured one, and 0.55 to 1.5 for eight in ten. It told them apart no better than one constant does.", "longitudinal_and_transverse_speeds_km_per_s": [10.1, 5.85], "at_300_k_w_per_m_k": 1.9, "at_high_temperature_w_per_m_k": 3.3}, "thermodynamics": {"method": "Our harmonic sums over the same r²SCAN+rVV10 modes of our DFT code, at constant volume.", "known_error": "They weren't checked against measurements. They leave out anharmonicity, expansion, the glass transition and the configurational entropy.", "heat_capacity_j_per_g_k": {"100 K": 0.188, "150 K": 0.385, "200 K": 0.612, "250 K": 0.845, "300 K": 1.07, "400 K": 1.44, "500 K": 1.72, "600 K": 1.93}, "vibrational_entropy_at_300_k_j_per_k_and_mole_of_atoms": 5.91, "zero_point_energy_mev_per_atom": 180.0}, "vibrations": {"method": "Our sums over the same harmonic r²SCAN+rVV10 modes and Allen–Feldman diffusivities of our DFT code, with the cells pooled. A participation ratio is 1 where all atoms share a mode's energy equally.", "known_error": "They weren't checked against measurements. In four cells of various glasses, VASP's wavenumbers agreed within about 5 cm⁻¹ (root mean square). So small a cell describes the lowest band poorly, and overstates a localised mode's participation ratio.", "columns": ["per cent of the modes", "their mean diffusivity in mm²/s", "per cent of the conductivity at 300 K", "their mean participation ratio at Γ", "per cent of the infrared intensity at Γ, by the Born charges of cells 1, 2, 3 and 4"], "by_wavenumber_per_cm": {"0 to 200": [4.1, 1.295, 26.7, 0.33, 0.4], "200 to 400": [10.9, 0.641, 30.7, 0.35, 1.5], "400 to 600": [15.2, 0.455, 22.5, 0.37, 3.8], "600 to 800": [17.3, 0.336, 13.1, 0.36, 6.1], "800 to 1000": [17.8, 0.204, 4.9, 0.28, 10.3], "1000 to 1200": [13.6, 0.133, 1.4, 0.19, 17.6], "1200 to 1400": [8.0, 0.157, 0.5, 0.13, 31.5], "1400 to 1600": [3.3, 0.132, 0.1, 0.09, 14.5], "1600 to 1800": [0.4, 0.001, 0.0, 0.02, 0.4], "1800 to 2000": [0.3, 0.0, 0.0, 0.01, 0.3], "2000 to 2200": [0.6, 0.002, 0.0, 0.01, 0.6], "2200 to 2400": [0.3, 0.001, 0.0, 0.01, 0.6], "2400 to 2600": [1.3, 0.001, 0.0, 0.01, 1.7], "2600 to 2800": [3.7, 0.003, 0.0, 0.01, 3.7], "2800 to 3000": [0.5, 0.003, 0.0, 0.01, 1.8], "3000 to 3200": [0.1, 0.001, 0.0, 0.01, 0.3], "3200 to 3400": [1.2, 0.002, 0.0, 0.01, 2.7], "3400 to 3600": [1.2, 0.0, 0.0, 0.01, 1.8], "3600 to 3800": [0.3, 0.0, 0.0, 0.01, 0.4]}}, "dielectric_response": {"method": "Perturbation theory in r²SCAN+rVV10 by our DFT code, on a shifted 2×2×2 mesh, with the ions' part from the harmonic modes at Γ. One soft mode can dominate that part in a cell, so these are medians over cells 1, 2, 3 and 4.", "known_error": "These weren't checked against measurements, and defect levels in a quenched cell's gap can inflate them. In 16 cells the electronic constant was a median 7% above that of a method in VASP, and the static one 11%.", "electronic_dielectric_constant": 4.98, "static_dielectric_constant": 6.58, "mean_born_charges_e": {"B": 0.86, "H": -0.06, "N": -2.05}}, "notes_on_the_results": {"remarks": ["1 of the 6 melts ended with crystallites or stacked layers, and is left out."]}, "run_times": ["r²SCAN+rVV10 relaxation, perturbation theory with a field and Allen–Feldman sums in our DFT code, 5 runs (122 to 126 atoms): 478 to 556 s each on 16 vCPUs (AMD EPYC).", "r²SCAN+rVV10 relaxation, perturbation theory and Allen–Feldman sums in our DFT code (122 atoms): 431 s on 16 vCPUs (AMD EPYC)."]}